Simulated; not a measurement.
{"film": "amorphous In–Ga–Zn oxide (In:Ga:Zn = 3:2:1)", "defect": "one H in an oxygen vacancy", "method": "Plane-wave PAW DFT in VASP 6.6.1, with the potentials In_d, Ga_d_GW, Zn, O and H, at 450 eV, in a periodic amorphous cell of about 72 metal atoms, made self-consistent at the one k-point (¼, ¼, ¼). Each run begins with a rough one in PBEsol, which in a charged cell gives a BRMIX warning, as it starts from neutral atoms. Every run is a single point at a structure that r²SCAN relaxed in our DFT code, in a cell that a learned potential had quenched. A defect's structure is a minimum from a search about one site. It needn't be the lowest there, nor its charge the stable one. The cell has one defect for about 100 O, and a uniform background cancels any charge. Its O are matched to the perfect film's by the least movement, which also names any vacant site, and a distance from the defect is from the nearest of that site and its H. r²SCAN and LAK are meta-GGAs, and HSE06 is a screened hybrid. A quadrupole coupling, as NMR sees it, is C_Q = eQV_zz/h, where V_zz is the largest principal value in size of the electric field gradient at the nucleus, with the atoms at rest and no spin. η is that tensor's asymmetry, from 0 to 1, and near 1 the sign of C_Q means little. Q is 2.85783 for ²H, −25.58 for ¹⁷O, 772 for ¹¹⁵In, 107 for ⁷¹Ga and 122 for ⁶⁷Zn, in mb (Pyykkö, Mol. Phys. 116, 1328, 2018), the last good to 8%. The cores are frozen, so their polarisation is left out. The atoms described are any H, any hydroxyl's O, the nearest metal to any H on metal and, where electrons are trapped, the nearby metal or pair of metals whose spheres gain most s electrons in r²SCAN. Beside an H, those must also match the metals that hold the electrons in our DFT code. If that leaves no O or no metal, the most changed one is added, which is that within 4 Å whose 1s level the defect moves most, up or down. In, Ga and Zn count as bonded to O within 2.65, 2.35 and 2.5 Å, and to H within 2.45, 2.2 and 2.25, and H to O within 1.3.", "film's_making": "The film is modelled by 8 cubic, periodic and stoichiometric cells of 174 atoms, with no surface and no hydrogen of their own. A learned potential cooled each from a melt, at 10 K/ps from 1,900 to 700 K, at no pressure. r²SCAN relaxed the cells to zero pressure, though a cube keeps a shear stress of about 1 GPa, and aged them: it put a vacancy (neutral, and +2) or a proton at each O, or a hydride beside each metal atom, relaxed, undid that and relaxed again, and kept any form that was over 0.04 eV lower with no O–O or metal–metal bond. A wider search can still find lower ones. A sputtered or ALD film isn't made so, and its structure may differ.", "known_errors": "Against PySCF's r²SCAN with all electrons in 11 small molecules, the gradients at In, Ga and Zn were on average 10 to 12% too small with the usual potentials, and 2 to 4% with semicore ones, which free the next s and p shells. With either they were about 4% too small at O, and 3% too large at H. In four cells of amorphous InGaZnO₄, semicore potentials raised In's by 10%, Ga's by 9% and Zn's by 4%. No value here is corrected for that. In five defects' cells with the usual potentials, a cutoff of 600 eV or four k-points moved an element's in r²SCAN by under 1% on average. No larger cell was tried, and no second code has repeated a film.", "lab_check": "Against seven measured couplings of Zn, Ga and O in crystalline oxides and hydroxides, r²SCAN's median miss was 20%, which misses our bar of 15%, LAK's 20% and HSE06's 18%. r²SCAN's were 20 to 26% too small at three Ga, 43% at the one Zn, and up to 17% too large at three O. With semicore potentials, which we tried afterwards, its median miss was 18%. We found none at In or H, or in a film.", "series": "Quadrupole couplings: single H atoms in oxygen vacancies in amorphous In–Ga–Zn oxide (In:Ga:Zn = 3:2:1)", "cell": {"name": "cell 3, site 129", "atoms_with_no_defect": "In36 Ga24 Zn12 O102", "side_Å": 12.99, "film's_density_g/cm³": 6.15}, "charge": "−1", "hydrogen_is": "H on metal", "metals_about_the_vacant_site_in_the_perfect_film": "InGaZn2", "atoms_within_4_Å_of_the_defect_or_described_below,_by_their_numbers_in_this_cell,_xyz_in_Å": "the vacant site: -0.45 0.08 0.60; H 173: 0.00 0.00 0.00; Ga 56: 0.79 -1.25 0.54; Zn 68: -0.26 1.51 -0.88; O 90: -0.56 -2.06 1.55; In 12: 0.50 1.28 2.45; O 152: -1.80 0.32 -1.73; O 128: 0.56 2.41 0.68; Zn 60: -2.99 -0.05 -0.32; O 166: 2.10 -0.28 1.72; O 91: -2.79 1.69 0.53; O 165: 1.95 -2.19 -0.46; O 101: -0.02 -0.41 3.52; O 130: -0.21 -2.19 -2.31; Ga 47: -1.55 -1.53 3.17; O 98: 0.46 1.77 -2.66; O 106: 2.99 1.30 -0.64; O 117: -1.31 2.33 2.91; Zn 70: -3.09 1.37 2.43; O 110: -2.97 -0.35 3.26; Ga 54: 3.63 0.30 0.76; O 132: -1.24 3.37 -1.28; In 28: -1.33 -0.92 -3.47; In 20: -1.07 3.82 1.38; In 23: -2.00 -3.20 -1.61", "about_this_form": ["A wider search in r²SCAN has since found a lower form at this site and charge.", "In r²SCAN this form's highest filled level lies over the conduction edge or within 0.3 eV of it, so in a larger cell the band may take its electrons.", "Its H is bonded as at charge +1, and metals nearby trap the two further electrons. Except in Ga-rich films with no In, such forms nearly always lie over their site's form at +1 in HSE06, even with the Fermi level at the conduction edge."], "nuclei": [{"nucleus": "²H of atom 173", "is": "an H on metal", "neighbours_(and_how_many_O_each_metal_has)": "Ga at 1.57 Å (3 O), Zn at 1.77 Å (4 O); nearest O at 2.52 and 2.57 Å", "C_Q_MHz": {"r²SCAN": 0.102, "LAK": 0.106, "HSE06": 0.105}, "η": {"r²SCAN": 0.03, "LAK": 0.03, "HSE06": 0.04}}, {"nucleus": "¹⁷O of atom 128", "is": "the most changed O within 4 Å", "neighbours_(and_how_many_O_each_metal_has)": "Zn at 1.98 Å (4 O), In at 2.11 Å (5 O), In at 2.24 Å (5 O), In at 2.26 Å (5 O)", "from_the_defect_Å": 2.55, "in_the_perfect_film": "Zn at 2.03 Å (4 O), In at 2.13 Å (5 O), In at 2.16 Å (6 O), In at 2.21 Å (6 O)", "moved_from_there_Å": 0.19, "in_the_perfect_film_in_r²SCAN": {"C_Q_MHz": -2.91, "η": 0.58}, "C_Q_MHz": {"r²SCAN": -2.45, "LAK": -2.32, "HSE06": -2.62}, "η": {"r²SCAN": 0.66, "LAK": 0.7, "HSE06": 0.59}}, {"nucleus": "⁷¹Ga of atom 56", "is": "the nearest metal to an H on metal", "neighbours": "O at 1.80, 1.88 and 2.01 Å; H at 1.57 Å; nearest metal In at 3.18 Å", "from_the_defect_Å": 1.57, "in_the_perfect_film": "O at 1.81, 1.83, 1.87 and 1.99 Å; nearest metal In at 3.04 Å", "moved_from_there_Å": 0.19, "in_the_perfect_film_in_r²SCAN": {"C_Q_MHz": -28.8, "η": 0.58}, "C_Q_MHz": {"r²SCAN": -26.4, "LAK": -26.5, "HSE06": -27.3}, "η": {"r²SCAN": 0.92, "LAK": 0.94, "HSE06": 0.93}}, {"nucleus": "¹¹⁵In of atom 23", "is": "a metal with a share of the trapped electrons", "neighbours": "O at 2.15, 2.18 and 2.33 Å; nearest metal In at 3.02 Å", "from_the_defect_Å": 4.11, "in_the_perfect_film": "O at 2.10, 2.12, 2.20, 2.21, 2.24 and 2.29 Å; nearest metal Ga at 2.92 Å", "moved_from_there_Å": 1.61, "s_electrons_gained_in_r²SCAN": 0.3, "in_the_perfect_film_in_r²SCAN": {"C_Q_MHz": -170, "η": 0.29}, "C_Q_MHz": {"r²SCAN": -223, "LAK": 221, "HSE06": 229}, "η": {"r²SCAN": 0.97, "LAK": 0.9, "HSE06": 0.95}}], "other_atoms_within_4_Å": {"columns": "the atom (and its neighbours), its distance from the defect in Å, C_Q in MHz in the perfect film in r²SCAN, the same here in r²SCAN, LAK and HSE06, and η here in r²SCAN", "rows": ["Zn 68 (4 O and 1 H, was 4 O) 1.77 44.4 -19.2 -19.4 -19.7 0.72", "O 90 (InGa2) 2.35 -4.78 -4.96 -4.76 -5.14 0.84", "In 12 (5 O, was 6 O) 2.40 -134 -204 -203 -218 0.66", "O 152 (In2Zn2) 2.52 2.96 1.74 1.59 1.84 0.33", "Zn 60 (3 O, was 4 O) 2.70 24.6 54.3 55.1 55.2 0.46", "O 166 (In2Ga2) 2.73 -4.01 -3.35 -3.22 -3.45 0.62", "O 91 (GaZn2, was InGaZn2) 2.84 -1.49 2.52 2.44 2.57 0.82", "O 165 (In2Ga) 2.97 5.04 4.44 4.18 4.65 0.90", "O 101 (In2Ga) 2.99 3.64 4.81 4.43 5.03 0.47", "O 130 (In3) 3.19 5.72 5.49 5.08 5.63 0.38", "Ga 47 (5 O) 3.22 12.1 -7.6 -7.6 -7.9 0.95", "O 98 (GaZn2) 3.23 4.36 -3.97 -3.73 -4.15 0.90", "O 106 (In2Ga) 3.32 3.36 3.96 3.71 4.08 0.43", "O 117 (In3Zn) 3.34 -2.42 -1.63 -1.54 -1.71 0.14", "Zn 70 (4 O, was 5 O) 3.46 7.8 25.8 26.3 26.0 0.76", "O 110 (Ga2Zn) 3.69 5.66 5.43 5.08 5.63 0.40", "Ga 54 (4 O) 3.72 13.3 14.3 14.3 14.7 0.69", "O 132 (In2Zn2, was In3Zn) 3.81 -3.23 2.62 2.45 2.77 0.88", "In 28 (5 O) 3.83 247 269 266 281 0.92", "In 20 (5 O, was 6 O) 3.87 116 203 201 213 0.76"]}, "run_times": ["r²SCAN ground state, with core levels and field gradients, in VASP, 2 runs (174 atoms): 914 to 928 s each on 16 vCPUs (AMD EPYC).", "LAK ground state, with core levels and field gradients, in VASP (174 atoms): 1,011 s on 16 vCPUs (Intel Xeon).", "HSE06 ground state, with core levels and field gradients, in VASP (174 atoms): 4,154 s on 16 vCPUs (AMD EPYC)."]}